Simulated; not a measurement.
{"formula": "Tl3GdI6", "space_group": "C2", "property": "effective masses", "method": {"name": "r²SCAN+rVV10 without spin–orbit coupling or phonons, as the bare bands' conductivity masses, averaged over each edge's carriers at 300 K", "program": "The DFT code and BoltzTraP2 26.3.1"}, "notes": ["A carrier's mass is the harmonic mean over directions.", "The distance to the next band is the least at one k-point, among the states within 0.1 eV of the edge.", "A density-of-states mass is that of one band with both spins which would hold as many carriers.", "Spin–orbit coupling on its heavy atoms can change the masses markedly.", "The moments are held in their order, which a real crystal may have lost at 300 K. Another order, even of nearly the same energy, can halve or double a heavy mass.", "Values are capped at 50 mₑ. A heavier mass is only rough, and the interpolation's noise can make it far too light.", "Coordinates of k are in the reciprocal axes of the conventional cell.", "The remaining notes are on the crystal's structure and ground state.", "Without spin–orbit coupling, the gap in r²SCAN+rVV10 of a halide of Tl or Pb is typically about 10% too narrow.", "With spin–orbit coupling a gap in r²SCAN+rVV10 is usually too narrow, so it needn't be nearer the real one than the gap without.", "r²SCAN+rVV10 can choose the wrong magnetic order, or give one to a crystal that really has none."], "caution": "Some of these results are doubtful; see the notes after them.", "values": {"electron_mass_mₑ": "over 50", "electron_masses_by_direction_mₑ": {"at 6° from the normal to the bc plane": "over 50", "along b": "over 50", "at 6° from c": "over 50"}, "electron_density_of_states_mass_mₑ": 27, "effective_density_of_conduction_states_at_300_K_per_cm3": 3.5e+21, "conduction_bottom_at": "Γ", "distance_to_the_next_conduction_band_of_its_spin_eV": 0.03, "distance_to_the_conduction_bottom_of_the_other_spin_eV": 0.78, "hole_mass_mₑ": 0.68, "hole_masses_by_direction_mₑ": {"along b": 0.5, "at 4° from the normal to the bc plane": 0.6, "at 4° from c": 1.4}, "hole_density_of_states_mass_mₑ": 0.47, "effective_density_of_valence_states_at_300_K_per_cm3": 8.2e+18, "valence_top_at": "zone-boundary point k = (0, 1, 0)", "distance_to_the_next_valence_band_of_its_spin_eV": 0.33, "distance_to_the_valence_top_of_the_other_spin_eV": 0.05}, "structure": {"cell": {"a": 8.316, "b": 14.651, "c": 7.92, "beta": 112.74}, "sites": [["Tl", "2a", 0, 0, 0], ["Tl", "2a", 0, 0.341, 0], ["Tl", "2b", 0, 0.8455, 0.5], ["Gd", "2a", 0, 0.669, 0], ["I", "4c", 0.2166, 0.6677, 0.7619], ["I", "4c", 0.2446, 0.8148, 0.2469], ["I", "4c", 0.2369, 0.5244, 0.2523]], "relaxed_in": "r²SCAN+rVV10", "starting_structure": "a calculated one, made by putting other elements into a structure from the Materials Project or the Crystallography Open Database and relaxing it with the learned potential PET-OMat"}, "ground_state": {"method": "r²SCAN+rVV10", "program": "dft", "energy_above_hull_meV_per_atom": 27, "magnetic_order": "ferromagnetic", "kind_of_order_is_decided_in_this_method": false}, "notes_on_the_results": {"notes": ["Electrons, whose edge lies at Γ: 1200 mₑ at 6° from the normal to the bc plane, 1700 along b and 1900 at 6° from c, with a harmonic mean of 1500. Their density-of-states mass, that of one band with both spins which would hold as many carriers as all their valleys do, is 26.9 mₑ. At the edge's own wavevector, the next band of its spin lies 0.04 eV higher. Among the states within 0.1 eV of the edge, that vertical distance falls to about 0.03 eV. The other spin's edge lies about 0.78 eV higher.", "HSE06 puts the conduction bottom in the other spin, so the electrons' masses may differ from these.", "The conduction bottom is probably gadolinium's empty 4f level, as it chiefly was in 161 of the 162 similar crystals with such heavy electrons whose edges we analysed. The electrons' masses then depend strongly on where that level falls, and in one repeat a second code's was nearly three times as heavy.", "The remaining notes are on the crystal's structure and ground state.", "The magnetic order is undecided, since the lowest states are too close to rank with confidence. The spins lie 7.9 Å or more apart and hardly couple, so they would be paramagnetic at all but the lowest temperatures."], "on_the_method": {"known_error": "We have no test on magnets or on bands as narrow as its electrons', whose masses depend strongly on the functional, and whose real carriers often hop as small polarons."}}, "run_times": {"this_property": ["r²SCAN+rVV10 single point with band energies, 6 runs (10 atoms, 96 k-points, spin-polarised): from 36 s (bands at 5 k-points) to 6.6 min (bands at 320 k-points) on 16 vCPUs (Intel Xeon), summing to 15 min.", "BoltzTraP2, band interpolation and Boltzmann transport (10 atoms, 11 bands, 527 irreducible k-points): 21 s on 4 vCPUs (AMD EPYC).", "Together these used 3.9 vCPU-hours."]}}